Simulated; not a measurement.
{"formula": "V2Ni3Pd4", "space_group": "C2/m", "property": "electric field gradients and quadrupole couplings", "method": {"name": "r²SCAN", "program": "our DFT code", "known_error": "In our tests on 74 crystals, none a known magnet or with a U, 83 quadrupole couplings lay typically 10% from the measured ones, but small ones can be far off, and in four salts with nearly degenerate d orbitals Fe's Mössbauer splittings were mostly 1.6 to 3 times too large."}, "notes": ["The gradients are for atoms at rest. Vzz is the tensor's principal value of largest size. A coupling is the size of eQVzz/h, for the isotope's tabulated quadrupole moment Q (Stone, IAEA, INDC(NDS)-0833, 2021). A site's number counts its element's sites in the structure's order.", "The gradients are those of the magnetic state, whose order, uneven filling of the orbitals or slight distortion can give a site a gradient or an asymmetry that the structure's symmetry forbids. Where it makes a site's atoms differ, the largest is given. An NQR line leaves out the hyperfine field of that order, which would split it."], "caution": "Some of these results are doubtful; see the notes after them.", "structure": {"cell": {"a": 8.4, "b": 3.726, "c": 7.858, "beta": 108.24}, "sites": [["V", "4i", 0.326, 0, 0.7646], ["Ni", "2a", 0, 0, 0], ["Ni", "4i", 0.3292, 0, 0.4477], ["Pd", "4i", 0.0087, 0, 0.3347], ["Pd", "4i", 0.3351, 0, 0.1109]], "relaxed_in": "r²SCAN", "starting_structure": "a calculated one from the Alexandria database"}, "values": {"sites": {"V": {"Vzz_1e21_V_per_m2": 0.85, "asymmetry": 0.16, "Vzz_axis": "at 38° to its shortest bond (to Ni)", "isotope": "51V", "quadrupole_coupling_size_MHz": 1.07, "highest_NQR_line_MHz": 0.228}, "Ni1": {"Vzz_1e21_V_per_m2": -5.39, "asymmetry": 0.26, "isotope": "61Ni", "quadrupole_coupling_size_MHz": 21.1, "highest_NQR_line_MHz": 10.7}, "Ni2": {"Vzz_1e21_V_per_m2": -2.7, "asymmetry": 0.98, "isotope": "61Ni", "quadrupole_coupling_size_MHz": 10.6, "highest_NQR_line_MHz": 6.08}, "Pd1": {"Vzz_1e21_V_per_m2": -3.94, "asymmetry": 0.35, "isotope": "105Pd", "quadrupole_coupling_size_MHz": 62.8, "highest_NQR_line_MHz": 18.4}, "Pd2": {"Vzz_1e21_V_per_m2": 4.76, "asymmetry": 0.1, "isotope": "105Pd", "quadrupole_coupling_size_MHz": 75.9, "highest_NQR_line_MHz": 22.7}}}, "ground_state": {"method": "r²SCAN", "program": "our DFT code", "energy_above_hull_meV_per_atom": 72, "magnetic_order": "antiferromagnetic"}, "notes_on_the_results": {"notes": ["By Löwdin's projections, V's d orbitals hold 3.82 electrons, and dxy + dx²−y² − (dxz + dyz)/2 − dz² is −0.01, with z along the axis of Vzz. These counts move charge from anions to cations, so they compare only between sites with like neighbours, and to about 0.03 electron. A positive imbalance makes Vzz more positive, but uneven p orbitals, which aren't counted, often outweigh it.", "The gradient at Pd1 and Pd2 is what is left of large parts that cancel. In our repeats of gradients over 0.3 × 10²¹ V/m² that passed our other checks, our DFT code's and VASP's sizes differed by over a quarter at 3 of 36 sites of Pd and 12 of 55 of Pt.", "The gradient at Ni1 and Ni2 is less sure than the known error says. In our repeats of gradients over 0.3 × 10²¹ V/m² that passed our other checks, our DFT code's and VASP's sizes differed by over a quarter at 17 of 48 sites of Ni and 12 of 44 of Ir, against 4% of all others.", "At Ni1, Ni2, Pd1 and Pd2, a coarser mesh of k-points may change the gradient by up to a quarter, or by 0.04 × 10²¹ V/m² where it is small.", "Where the asymmetry is near 1, Vzz's sign and axis say little.", "The remaining notes are on the crystal's structure and ground state.", "Only some starts reach its moments, and DFT often gives such a metal moments that the real one lacks, so this one's may not be real."]}, "run_times": {"this_property": ["Our DFT code, r²SCAN single point with electric field gradients, 2 runs (18 atoms, spin-polarised): 3.1 min (432 k-points) and 5.9 min (896 k-points) on 16 vCPUs (AMD EPYC).", "Our DFT code, r²SCAN single point (18 atoms, 400 k-points, spin-polarised): 3.3 min on 16 vCPUs (AMD EPYC).", "Together these used 3.3 vCPU-hours."]}}